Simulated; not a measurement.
{"property": "how strain changes a hop's barrier", "host": "wurtzite AlN", "formula": "AlN", "defect": "an interstitial Au", "symbol": "Au_i", "method": "Plane-wave PAW DFT, in a supercell of 160 sites with one k-point away from Γ, Gaussian smearing of 0.01 eV and no symmetry, at 0 K and without vibrations, dispersion or spin–orbit coupling. The starts are the lowest form and the highest saddle of the lowest path for long-range travel that a search with elastic bands had found in r²SCAN, without strain and with an older build. r²SCAN relaxed the atoms to 0.005 eV/Å without strain, and to 0.01 at each strain of the series. The saddle, to twice those forces, came from a minimum-mode search that tested its curvature and order once but not its ends, and was mostly followed by relaxations across that mode and our own Newton steps along it. HSE06 and PBEsol each moved the atoms again, without strain. Each method has its own lattice and elastic constants, and its cutoff's middle is 570 eV in r²SCAN, 510 eV in HSE06 and 510 eV in PBEsol. Each relaxed cell was searched for lower electronic states. A strained one starts from the unstrained structure and magnetic order, so another form may come lower under strain. Dipoles come from the stress less the perfect supercell's, averaged over the defect's own symmetry. Charged formation energies have Kumagai and Oba's correction, with r²SCAN's static permittivity and its slope in the strain. Their dipoles take the band edge's own slope, in place of the program's estimated offset. A barrier is a plain difference of energies.", "known_error": "This kind missed its check against measurements. The main methods missed five measured migration volumes, all small, by 93% of their mean size on average. Only one was in a host with a gap, germanium, where r²SCAN has the right sign but over twice the size. No saddle's anisotropy was checked. A migration volume can depend on the supercell's size, mostly in oxides and Ge. In r²SCAN a larger supercell changed 13 of 77 migration volumes by over 10% and 0.5 Å³, with a median of 19% among those. Ten of them were among the 32 in oxides, and two among the five in Ge.", "definitions": "Strain and stress are positive in tension. The conventional cell's a lies along x and its b in the plane of x and y, and tensors are listed as xx, yy, zz, yz, xz and xy. The elastic dipole is minus the formation energy's slope in the strain, with the atoms' chemical potentials fixed. The relaxation volume is that energy's slope in the pressure, where 1 Å³ is 6.24 meV/GPa. It's the crystal's change of volume at a fixed number of sites. An atom's listed neighbours are only its nearest, and may leave out bonds that are over about a tenth longer. A charged defect's values depend on where its electrons go, and have the Fermi level tied to the valence band's top unless they name the conduction band. Where a strain splits either edge, dipoles and slopes take its mean. The barrier is the saddle's energy over the lowest form's, which needn't lie beside it, and leaves out the defect's formation. The migration dipole is the saddle's less the mean over the lowest form's orientations, and a positive migration volume means that pressure raises the barrier. Under biaxial strain the crystal is a film on the named plane with a free face, and under uniaxial stress a bar along the named direction with free sides, both by linear elasticity. Slopes are for the printed orientation under each equivalent plane or direction. The series takes at each sign the one that lowers the energy most, as if the defect could turn, and does so for the form and the saddle separately, so it gives the easiest copy of this hop, which needn't be enough for long-range travel. The barrier's slopes hold only while a strain splits the lowest form's orientations by less than kT.", "notes": ["This charge needn't be the stable one at a given Fermi level.", "Without strain, one such path runs only within one plane, or any equivalent one, and the search found none as low that spreads further."], "host_crystal": {"space_group": "P6_3mc", "a_b_c_Å": {"r²SCAN": [3.107, 3.107, 4.979], "HSE06": [3.105, 3.105, 4.968], "PBEsol": [3.113, 3.113, 4.982]}, "volume_per_atom_Å3": {"r²SCAN": 10.41, "HSE06": 10.37, "PBEsol": 10.45}, "bulk_modulus_GPa": {"r²SCAN": 210, "HSE06": 212, "PBEsol": 200}, "elastic_constants_in_r²SCAN_GPa": {"C11": 407, "C12": 137, "C13": 105, "C33": 383, "C44": 123, "C66": 135}, "band_gap_eV": {"r²SCAN": 4.91, "HSE06": 5.62, "PBEsol": 4.11}, "gap_under_pressure_meV_per_GPa": {"r²SCAN": 42.1, "HSE06": 43.7, "PBEsol": 41.2}}, "lowest_form": {"charge": 1, "net_spin_μB": 0, "structure_in_r²SCAN": {"point_group_within_0.1_Å": "1", "in_words": "One Au lies between the sites, with 2 N at 1.95 to 2.07 Å, 2 Al at 2.21 to 2.36 Å and 2 Al at 2.69 to 2.80 Å. One Al lies between the sites, with 3 N at 1.83 to 1.88 Å, 1 N at 2.10 Å, 1 Au at 2.21 Å and 3 Al at 2.45 to 2.60 Å. A site of Al, which in the perfect crystal has 4 neighbours at a mean 1.89 Å, is empty, with 3 N at 2.02 to 2.10 Å and 1 N at 2.69 Å from its middle. The host's other largest moves are N by 0.79 Å, Al by 0.36 Å, Al by 0.33 Å and Al by 0.31 Å.", "nearest_atoms_Å": ["Al 0.27 -0.23 -1.07", "Au -0.38 0.33 0.97", "N 0.13 -2.03 -0.73", "N 1.77 0.82 -0.73", "N 0.14 -0.13 -2.94", "N 0.13 -0.12 2.79", "N -1.50 0.83 -0.70", "Al -1.63 0.88 2.89", "Al 0.11 -2.12 -2.62", "Al 1.84 0.89 -2.61", "Al -1.54 0.85 -2.58", "Al -1.47 2.63 0.09", "Al 1.73 0.83 2.76"]}, "Bader_charges_and_volumes_in_r²SCAN": "Au -0.18 e and 18.6 Å³; Al +2.49 e and 3.3 Å³; the perfect host's Al +2.50 e and 3.7 Å³; the perfect host's N -2.50 e and 17.1 Å³", "elastic_dipole_eV": {"r²SCAN": [20.2, 18.2, 38.9, 2.8, -4.0, -2.4], "HSE06": [19.7, 17.8, 38.4, 2.7, -3.9, -2.4], "PBEsol": [18.5, 17.1, 36.3, 2.7, -3.6, -2.2]}, "relaxation_volume_Å3": {"r²SCAN": 20.3, "HSE06": 19.8, "PBEsol": 19.9}, "relaxation_volume_with_the_Fermi_level_at_the_conduction_band_Å3": {"r²SCAN": 27.1, "HSE06": 26.8, "PBEsol": 26.5}}, "saddle": {"charge": 1, "net_spin_μB": 0, "structure_in_r²SCAN": {"point_group_within_0.1_Å": "m", "in_words": "One Au lies between the sites, with 3 N at 2.12 to 2.19 Å, 3 Al at 2.33 to 2.36 Å and 1 Al at 2.74 Å. One Al lies between the sites, with 3 N at 1.81 to 1.96 Å, 1 N at 2.15 Å, 1 Au at 2.36 Å and 2 Al at 2.56 to 2.61 Å. One Al lies between the sites, with 3 N at 1.81 to 1.95 Å, 1 N at 2.15 Å, 1 Au at 2.36 Å and 2 Al at 2.56 to 2.61 Å. A site of Al, which in the perfect crystal has 4 neighbours at a mean 1.89 Å, is empty, with 3 N at 1.99 to 2.10 Å and 1 N at 2.39 Å from its middle. A site of Al, which in the perfect crystal has 4 neighbours at a mean 1.89 Å, is empty, with 3 N at 2.00 to 2.11 Å and 1 N at 2.39 Å from its middle. The host's other largest moves are N by 0.49 Å, N by 0.49 Å, Al by 0.41 Å and N by 0.40 Å.", "nearest_atoms_Å": ["Al 0.83 1.42 -0.68", "Au -0.06 0.03 1.01", "Al -0.81 -1.42 -0.69", "N 2.41 2.27 -0.51", "N -0.76 -3.23 -0.53", "N -0.82 2.29 -0.57", "N -2.39 -0.44 -0.57", "N 0.93 -0.53 -0.78", "N -0.81 -1.39 -2.83", "N 0.80 1.40 -2.83", "N 0.80 1.30 2.57", "N -0.72 -1.35 2.57", "Al 0.93 -0.53 3.05", "Al 2.48 2.31 -2.42", "Al -0.76 -3.30 -2.43", "Al -0.87 2.32 -2.45", "Al -2.44 -0.41 -2.46", "Al -2.31 1.34 0.16"]}, "Bader_charges_and_volumes_in_r²SCAN": "Au -0.28 e and 18.4 Å³; Al +2.48 e and 3.6 Å³; Al +2.48 e and 3.6 Å³", "elastic_dipole_eV": {"r²SCAN": [23.5, 22.6, 39.4, -1.0, 1.8, -0.8], "HSE06": [23.2, 22.4, 38.4, -1.0, 1.8, -0.7], "PBEsol": [22.3, 21.6, 36.4, -1.0, 1.7, -0.6]}, "relaxation_volume_Å3": {"r²SCAN": 22.3, "HSE06": 21.7, "PBEsol": 21.9}, "relaxation_volume_with_the_Fermi_level_at_the_conduction_band_Å3": {"r²SCAN": 29.1, "HSE06": 28.7, "PBEsol": 28.5}}, "hop": {"largest_moves_between_its_ends": "Au by (-0.9, -1.6, 0.0) Å, Al by (-0.1, -0.1, -1.1) Å and Al by (0.0, -0.2, 1.1) Å", "barrier_eV": {"r²SCAN": 1.25, "HSE06": 1.22, "PBEsol": 1.17}, "migration_dipole_eV": {"r²SCAN": [4.3, 3.4, 0.5, -1.0, 1.8, -0.8], "HSE06": [4.5, 3.7, 0.1, -1.0, 1.8, -0.7], "PBEsol": [4.5, 3.8, 0.1, -1.0, 1.7, -0.6]}, "migration_volume_Å3": {"r²SCAN": 2.0, "HSE06": 1.9, "PBEsol": 2.1}, "slopes_of_the_barrier": {"meV_per_%_of_biaxial_strain": {"(0 0 1)": {"r²SCAN": -75, "HSE06": -82, "PBEsol": -82}}, "meV_per_%_of_strain_under_uniaxial_stress": {"[1 0 0], [0 1 0]": {"r²SCAN": -32, "HSE06": -34, "PBEsol": -33}, "[1 1 0]": {"r²SCAN": -15, "HSE06": -18, "PBEsol": -20}}}, "classical_rates_with_an_assumed_prefactor_of_1e13_per_s": {"at_400_°C": {"log10_of_hops_per_s": {"r²SCAN": 3.7, "HSE06": 3.9, "PBEsol": 4.2}, "factor_at_1_GPa_of_pressure": {"r²SCAN": 0.81, "HSE06": 0.81, "PBEsol": 0.8}, "range_of_the_methods_in_decades": 0.6}, "at_1000_°C": {"log10_of_hops_per_s": {"r²SCAN": 8.1, "HSE06": 8.2, "PBEsol": 8.4}, "factor_at_1_GPa_of_pressure": {"r²SCAN": 0.89, "HSE06": 0.9, "PBEsol": 0.89}, "range_of_the_methods_in_decades": 0.3}}}, "agreement_of_the_methods": "Each of the defect's volumes and slopes has 3 methods. Of the 8 that aren't close to zero, they agree on every sign, and their range is a median 5% of the largest size.", "series_in_r²SCAN": {"hydrostatic_pressure": {"volume_change_%": [-1.5, 0.0, 1.5], "pressure_GPa": [3.24, 0.0, -3.05], "lowest_form": {"mean_distance_from_Au_to_its_2_nearest_N_Å": [2.007, 2.009, 2.011]}, "saddle": {"mean_distance_from_Au_to_its_3_nearest_N_Å": [2.156, 2.163, 2.171]}, "barrier_eV": [1.285, 1.245, 1.207]}, "biaxial_strain_on_(0 0 1)": {"strain_%": [-2.0, -1.0, 0.0, 1.0, 2.0], "stress_GPa": [-10.58, -5.08, 0.0, 4.68, 8.97], "volume_change_per_unit_strain": 1.45, "lowest_form": {"mean_distance_from_Au_to_its_2_nearest_N_Å": [2.006, 2.006, 2.009, 2.014, 2.015]}, "saddle": {"mean_distance_from_Au_to_its_3_nearest_N_Å": [2.137, 2.15, 2.163, 2.177, 2.192]}, "barrier_eV": [1.398, 1.322, 1.245, 1.174, 1.114]}, "uniaxial_stress_along_[1 0 0]_unless_another_is_named": {"strain_%": [-1.0, 0.0, 1.0], "stress_GPa": [-3.56, 0.0, 3.39], "volume_change_per_unit_strain": 0.52, "lowest_form": {"direction": ["[1 1 0]", null, "[0 1 0]"], "mean_distance_from_Au_to_its_2_nearest_N_Å": [2.005, 2.009, 2.011]}, "saddle": {"direction": ["[1 1 0]", null, "[1 0 0]"], "mean_distance_from_Au_to_its_3_nearest_N_Å": [2.157, 2.163, 2.168]}, "barrier_eV": [1.297, 1.245, 1.235]}}, "run_times": ["r²SCAN relaxation and search for lower states of the perfect supercell, in the DFT code (160 atoms): 79 s on 8 vCPUs (AMD EPYC).", "r²SCAN relaxation and search for lower states, in the DFT code (161 atoms): 196 s on 8 vCPUs (Intel Xeon).", "r²SCAN relaxations and searches for lower states under strain of the perfect supercell, in the DFT code, 5 runs (160 atoms): 119 to 241 s each on 8 vCPUs (AMD EPYC).", "r²SCAN relaxations and searches for lower states under strain, in the DFT code (161 atoms): 1,871 s on 8 vCPUs (Intel Xeon).", "r²SCAN saddle search and search for lower states, in the DFT code (161 atoms): 456 s on 8 vCPUs (AMD EPYC).", "r²SCAN saddle searches and searches for lower states under strain, in the DFT code (161 atoms): 890 s on 8 vCPUs (AMD EPYC).", "HSE06 relaxation and search for lower states of the perfect supercell, in the DFT code (160 atoms): 27 s on one H200.", "HSE06 relaxation and search for lower states, in the DFT code (161 atoms): 23 s on one H200.", "HSE06 saddle search and search for lower states, in the DFT code (161 atoms): 25 s on one H200.", "PBEsol relaxation and search for lower states of the perfect supercell, in the DFT code (160 atoms): 36 s on 8 vCPUs (AMD EPYC).", "PBEsol relaxation and search for lower states, in the DFT code (161 atoms): 58 s on 8 vCPUs (AMD EPYC).", "PBEsol saddle search and search for lower states, in the DFT code (161 atoms): 105 s on 8 vCPUs (Intel Xeon)."]}